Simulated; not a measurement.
{"material": "amorphous SiO₂/largely crystalline HfO₂ with an oxide layer of 50% In and 50% Li, at 3.6×10¹⁴ cations/cm²", "family": "thinner and thicker dipole layers between amorphous silica and largely crystalline hafnia", "design": {"dopant": "Li", "codopant": "In", "share": 50, "cations": 4}, "added_cations_1e14_per_cm2": {"In": 1.81, "Li": 1.81}, "method": "Learned potentials made this structure. NEP89 quenched the two films, and PET-MAD relaxed them, and then, with every mass set to 25 u, melted the middle of the stack at 5000 K, held it at 3200 K for 4.5 ps, cooled it to 1400 K in 9 ps and then to 100 K, and relaxed it. r²SCAN at 500 eV (PAW, Γ point, dipole correction) then relaxed it for up to 12 steps, towards 0.12 eV/Å. Atoms tagged 0 stayed where the potentials put them, and those tagged 2 moved as one body. The undoped stacks' and crystalline oxides' values were calculated beforehand in the DFT code, with the same PAW files. A threshold shift is the vacuum step of a blank, which is the same stack with a layer of HfO₂, less this stack's. The blank's layer has as many cations as this one. What HSE06 adds to the blank is taken from a blank with eight. No cell was tested for whether bonds still join the silica to the hafnia.", "check_against_measurements": "At this dose the method failed its check. With La, Al and Y, mean shifts from the blank were 0.165 V off, where predicting no shift gives 0.166, though the three came out in the measured order. From the stack with no layer, which wasn't the check's zero, they were 0.05 V off. The measured values were interpolated or scaled from other doses, and the other elements and quantities are unchecked at this one. No measured shift was compared for In. No measured shift was compared for Li.", "limits": "There is no silicon channel, gate metal or fixed charge, and the layer was put at the interface by hand. The potentials have no explicit long-range electrostatics. PET-MAD's energies favour large dipoles more than r²SCAN's do, so it probably exaggerates differences between layers. The slab's free faces can set its gap. The melt's height is fixed by an assumed volume for each oxide, which the added thickness mostly repeats.", "note": "This is one small glass. Its step scatters from glass to glass by 0.6 to 1.2 V, depending on the layer, so only the mean of many is a prediction. A state's shares are as the DFT code divides it among the atoms, and another division would give other shares.", "zero_of_the_shifts": "The blank only adds HfO₂ to HfO₂, which should shift nothing, yet its vacuum step lies 0.21 ± 0.05 V from that of the stack with no layer, for an unknown cause. So the zero of these shifts is unsure by about that much, and those from the blank were mostly more negative than the measured ones.", "threshold_shift_of_all_cells_V": {"mean": -0.477, "standard_error": 0.083, "cells": 128, "mean_from_the_stack_with_no_layer": -0.264}, "r2SCAN": {"vacuum_step_hafnia_less_silica_eV": -1.017, "slab_gap_eV": 3.816, "highest_filled_state_shares": {"Si": 0.0, "O": 0.94, "Hf": 0.06, "Li": 0.0, "In": 0.0}, "lowest_empty_state_shares": {"Si": 0.01, "O": 0.5, "Hf": 0.17, "Li": 0.0, "In": 0.31}, "threshold_shift_V": -0.696, "largest_force_left_eV_per_angstrom": 0.103, "dopants": {"In": {"effective_coordination_number": 5.14, "oxygen_bond_angstrom": 2.187, "share_of_its_oxygens_on_Si": 0.3, "share_of_its_oxygens_on_Hf": 0.8}, "Li": {"effective_coordination_number": 3.43, "oxygen_bond_angstrom": 2.009, "share_of_its_oxygens_on_Si": 0.88, "share_of_its_oxygens_on_Hf": 0.75}}, "Si_O_Si_bridges": 44, "oxygens_on_one_Si": 8, "O_O_bonds": 0}, "structure_from_the_learned_potentials": {"cell_angstrom": [10.5, 10.5, 28.0], "elements": "Si O Si O O O O Si Si Si O Si Si O O O O O Si O O O Si Si O O Si O O Si Si O Si O O O O O Si O O Si O O O O O Si Si O O O O Si Si O O O O O O Si Si O O O O Si O Si O O O Hf Hf O Hf Hf O Hf Hf O O O O O O O O O Hf Hf Hf O O O O O O O Hf Hf Hf Hf O O O O Hf O O O Hf O O Hf O O O O O Hf O O O O O Hf O O O O Hf O Hf Hf Hf Hf O O O O O Hf O Li O O O Li In In", "tags": "11111001000011011001110101010110000100111000010100101100000111001011101122211121121121111122211112121112121211111212221211212212111211111211122111111111", "positions_angstrom": [[6.319, 7.177, 9.764], [9.542, 1.359, 13.603], [3.379, 5.534, 12.392], [3.074, 4.07, 11.721], [7.359, 0.568, 10.289], [4.228, 0.771, 6.366], [3.615, 0.023, 8.721], [10.383, 6.442, 10.511], [8.544, 1.323, 6.482], [1.654, 8.799, 6.987], [7.317, 7.693, 6.464], [6.32, 3.353, 6.519], [6.336, 6.062, 12.744], [9.077, 3.253, 11.983], [10.498, 6.438, 8.908], [6.248, 6.423, 11.172], [8.94, 5.797, 10.929], [3.289, 8.769, 6.818], [4.272, 9.977, 7.336], [6.756, 8.641, 10.194], [7.361, 3.734, 10.163], [6.865, 7.181, 13.718], [1.027, 1.058, 6.198], [5.919, 3.291, 9.541], [3.034, 5.487, 8.383], [5.115, 2.296, 10.535], [7.544, 6.204, 7.106], [0.209, 7.999, 10.856], [8.376, 9.32, 8.347], [5.117, 1.484, 11.946], [8.149, 4.435, 11.399], [3.107, 3.1, 7.493], [0.102, 6.146, 7.328], [7.594, 2.522, 5.934], [7.888, 10.376, 6.067], [0.958, 2.878, 12.252], [9.104, 5.886, 6.799], [1.35, 9.315, 8.528], [1.573, 3.914, 11.131], [9.758, 10.413, 10.26], [0.881, 5.394, 11.242], [2.081, 4.222, 8.028], [1.308, 1.248, 7.803], [0.946, 4.78, 7.02], [2.177, 1.953, 5.42], [5.159, 9.339, 14.658], [8.712, 1.345, 8.127], [6.651, 9.872, 11.207], [7.343, 9.203, 7.067], [6.665, 4.953, 6.526], [5.529, 2.982, 17.56], [1.139, 9.95, 5.94], [5.145, 10.395, 11.477], [4.039, 5.906, 9.55], [8.544, 0.18, 9.251], [5.803, 9.532, 7.458], [6.145, 2.661, 7.997], [0.892, 7.412, 6.678], [7.179, 6.339, 8.685], [7.294, 4.774, 12.723], [1.543, 3.608, 9.508], [10.113, 2.866, 13.186], [2.012, 0.276, 8.915], [4.918, 3.121, 5.682], [3.453, 6.397, 10.993], [10.025, 1.533, 5.838], [4.026, 1.547, 13.13], [0.497, 9.617, 10.924], [5.032, 4.632, 9.539], [3.613, 2.255, 6.192], [4.851, 7.224, 9.079], [7.473, 9.755, 12.571], [1.964, 9.716, 20.731], [8.97, 8.045, 21.862], [0.231, 5.608, 20.253], [0.342, 6.2, 18.21], [9.002, 2.77, 19.61], [8.759, 1.82, 15.778], [8.979, 4.619, 20.759], [7.035, 4.449, 16.944], [5.564, 7.414, 17.925], [7.221, 6.8, 21.99], [7.271, 3.758, 19.146], [7.036, 1.147, 19.334], [5.468, 1.653, 21.436], [9.205, 9.118, 14.723], [8.885, 0.475, 17.401], [7.026, 0.601, 15.601], [4.345, 3.602, 15.199], [5.536, 5.838, 16.478], [3.711, 0.317, 21.269], [7.212, 0.317, 21.28], [5.467, 8.053, 21.855], [2.292, 9.632, 17.691], [3.628, 3.811, 19.017], [2.168, 4.491, 16.484], [1.876, 1.992, 17.756], [3.722, 9.239, 22.572], [7.378, 8.689, 18.802], [8.971, 1.649, 21.452], [0.568, 0.253, 17.637], [3.516, 2.926, 16.95], [3.675, 9.609, 15.916], [3.731, 5.612, 20.252], [5.108, 9.334, 17.508], [1.97, 1.653, 21.434], [7.387, 8.297, 16.477], [1.959, 7.146, 20.055], [7.161, 8.963, 14.493], [3.795, 1.39, 19.526], [9.016, 3.125, 17.337], [0.233, 1.033, 15.84], [1.991, 2.707, 19.704], [5.481, 4.625, 20.749], [7.163, 6.144, 18.345], [0.21, 0.315, 21.279], [5.461, 7.145, 20.049], [3.72, 6.798, 21.992], [10.055, 3.538, 14.659], [0.216, 9.235, 22.58], [6.425, 1.886, 12.847], [7.006, 10.244, 17.702], [7.21, 9.238, 22.58], [1.72, 0.201, 10.48], [1.98, 4.623, 20.75], [0.221, 6.794, 21.998], [4.849, 5.56, 13.148], [7.236, 5.609, 20.251], [0.232, 3.708, 19.258], [4.104, 1.154, 16.043], [3.715, 6.576, 18.435], [5.469, 9.718, 20.72], [5.473, 2.009, 14.705], [8.794, 5.711, 16.584], [0.206, 10.191, 14.275], [8.839, 7.462, 17.809], [5.424, 2.723, 19.651], [1.966, 8.048, 21.86], [10.471, 8.7, 17.693], [3.01, 7.57, 16.228], [0.13, 1.156, 19.431], [8.973, 7.142, 20.054], [8.964, 9.712, 20.734], [1.918, 7.649, 17.958], [2.124, 9.867, 14.718], [2.885, 10.446, 12.953], [7.173, 3.184, 15.361], [0.784, 9.834, 12.463], [2.468, 5.955, 13.63], [8.105, 1.25, 12.286], [3.633, 5.699, 15.345], [0.073, 4.56, 16.587]]}, "structure_after_r2SCAN": {"cell_angstrom": [10.5, 10.5, 28.0], "elements": "Si O Si O O O O Si Si Si O Si Si O O O O O Si O O O Si Si O O Si O O Si Si O Si O O O O O Si O O Si O O O O O Si Si O O O O Si Si O O O O O O Si Si O O O O Si O Si O O O Hf Hf O Hf Hf O Hf Hf O O O O O O O O O Hf Hf Hf O O O O O O O Hf Hf Hf Hf O O O O Hf O O O Hf O O Hf O O O O O Hf O O O O O Hf O O O O Hf O Hf Hf Hf Hf O O O O O Hf O Li O O O Li In In", "tags": "11111001000011011001110101010110000100111000010100101100000111001011101122211121121121111122211112121112121211111212221211212212111211111211122111111111", "positions_angstrom": [[6.308, 7.197, 9.741], [9.477, 1.415, 13.543], [3.335, 5.596, 12.356], [3.042, 4.116, 11.716], [7.338, 0.591, 10.251], [4.228, 0.771, 6.366], [3.615, 0.023, 8.721], [10.354, 6.459, 10.504], [8.544, 1.323, 6.482], [1.654, 8.799, 6.987], [7.317, 7.693, 6.464], [6.32, 3.353, 6.519], [6.289, 6.111, 12.719], [9.057, 3.318, 11.94], [10.498, 6.438, 8.908], [6.203, 6.45, 11.144], [8.894, 5.852, 10.914], [3.289, 8.769, 6.818], [4.272, 9.977, 7.336], [6.746, 8.661, 10.173], [7.334, 3.756, 10.152], [6.81, 7.252, 13.671], [1.027, 1.058, 6.198], [5.897, 3.31, 9.523], [3.034, 5.487, 8.383], [5.065, 2.316, 10.488], [7.544, 6.204, 7.106], [0.191, 8.012, 10.843], [8.376, 9.32, 8.347], [5.065, 1.51, 11.899], [8.108, 4.488, 11.376], [3.107, 3.1, 7.493], [0.102, 6.146, 7.328], [7.594, 2.522, 5.934], [7.888, 10.376, 6.067], [0.928, 2.888, 12.227], [9.104, 5.886, 6.799], [1.35, 9.315, 8.528], [1.548, 3.933, 11.118], [9.748, 10.431, 10.26], [0.837, 5.398, 11.232], [2.081, 4.222, 8.028], [1.308, 1.248, 7.803], [0.946, 4.78, 7.02], [2.177, 1.953, 5.42], [5.077, 9.423, 14.595], [8.712, 1.345, 8.127], [6.616, 9.905, 11.167], [7.343, 9.203, 7.067], [6.665, 4.953, 6.526], [5.438, 3.069, 17.48], [1.139, 9.95, 5.94], [5.111, 10.424, 11.426], [4.036, 5.932, 9.53], [8.544, 0.18, 9.251], [5.803, 9.532, 7.458], [6.145, 2.661, 7.997], [0.892, 7.412, 6.678], [7.179, 6.339, 8.685], [7.252, 4.826, 12.702], [1.535, 3.609, 9.501], [10.074, 2.916, 13.145], [2.012, 0.276, 8.915], [4.918, 3.121, 5.682], [3.416, 6.439, 10.951], [10.025, 1.533, 5.838], [3.955, 1.591, 13.062], [0.478, 9.625, 10.916], [5.028, 4.658, 9.523], [3.613, 2.255, 6.192], [4.848, 7.245, 9.042], [7.434, 9.812, 12.533], [1.864, 9.841, 20.644], [8.87, 8.169, 21.774], [0.131, 5.733, 20.166], [0.24, 6.314, 18.113], [8.901, 2.891, 19.533], [8.667, 1.901, 15.712], [8.879, 4.743, 20.671], [6.938, 4.552, 16.866], [5.481, 7.525, 17.84], [7.12, 6.924, 21.902], [7.169, 3.879, 19.069], [6.945, 1.267, 19.253], [5.368, 1.777, 21.348], [9.124, 9.19, 14.725], [8.782, 0.567, 17.331], [6.931, 0.687, 15.53], [4.25, 3.687, 15.128], [5.438, 5.928, 16.408], [3.611, 0.442, 21.181], [7.112, 0.441, 21.193], [5.367, 8.178, 21.768], [2.194, 9.735, 17.621], [3.534, 3.926, 18.935], [2.069, 4.581, 16.408], [1.772, 2.103, 17.686], [3.622, 9.364, 22.484], [7.284, 8.804, 18.716], [8.87, 1.773, 21.364], [0.467, 0.36, 17.579], [3.418, 3.015, 16.877], [3.59, 9.71, 15.85], [3.631, 5.736, 20.164], [5.009, 9.437, 17.444], [1.869, 1.777, 21.346], [7.262, 8.376, 16.414], [1.859, 7.27, 19.967], [7.076, 9.041, 14.447], [3.695, 1.513, 19.441], [8.927, 3.213, 17.266], [0.142, 1.121, 15.78], [1.889, 2.836, 19.625], [5.381, 4.75, 20.661], [7.072, 6.256, 18.259], [0.11, 0.439, 21.191], [5.361, 7.269, 19.962], [3.62, 6.922, 21.905], [9.991, 3.602, 14.607], [0.116, 9.359, 22.493], [6.366, 1.934, 12.796], [6.897, 10.361, 17.641], [7.11, 9.362, 22.493], [1.711, 0.205, 10.479], [1.88, 4.747, 20.663], [0.121, 6.918, 21.911], [4.799, 5.621, 13.117], [7.135, 5.734, 20.164], [0.13, 3.836, 19.169], [4.015, 1.25, 15.978], [3.617, 6.688, 18.352], [5.369, 9.842, 20.632], [5.39, 2.094, 14.648], [8.699, 5.805, 16.499], [0.116, 10.254, 14.243], [8.745, 7.567, 17.712], [5.326, 2.851, 19.573], [1.866, 8.173, 21.773], [10.372, 8.816, 17.643], [2.912, 7.673, 16.148], [0.027, 1.284, 19.352], [8.873, 7.266, 19.966], [8.864, 9.837, 20.647], [1.818, 7.762, 17.877], [2.048, 9.993, 14.667], [2.757, 10.568, 12.914], [7.086, 3.269, 15.3], [0.724, 9.849, 12.454], [2.403, 6.052, 13.563], [8.058, 1.314, 12.222], [3.531, 5.787, 15.296], [-0.021, 4.651, 16.526]]}, "run_times": ["melt and quench of 2 cells with the learned potential PET-MAD, 64 runs (152 atoms): 3,425 to 6,943 s each on 4 vCPUs (AMD EPYC, Intel Xeon).", "r²SCAN relaxation, 128 runs (152 atoms): 103 to 882 s each on 16 vCPUs (AMD EPYC, Intel Xeon).", "HSE06 single point, 4 runs (152 atoms): 341 to 690 s each on 16 vCPUs (AMD EPYC, Intel Xeon)."]}